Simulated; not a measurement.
{"material": "amorphous SiO₂/largely crystalline HfO₂ with an oxide layer of 75% Mo and 25% P", "family": "dipole layers between amorphous silica and largely crystalline hafnia", "design": {"dopant": "Mo", "codopant": "P", "share": 25}, "added_cations_1e14_per_cm2": {"Mo": 5.44, "P": 1.81}, "method": "Learned potentials made this structure. NEP89 quenched the two films, and PET-MAD relaxed them, and then, with every mass set to 25 u, melted the middle of the stack at 5000 K, held it at 3200 K for 4.5 ps, cooled it to 1400 K in 9 ps and then to 100 K, and relaxed it. r²SCAN at 500 eV (PAW, Γ point, dipole correction) then relaxed it for up to 12 steps, towards 0.12 eV/Å. Atoms tagged 0 stayed where the potentials put them, and those tagged 2 moved as one body. The undoped stacks' and crystalline oxides' values were calculated beforehand in the DFT code, with the same PAW files. A threshold shift is the vacuum step of a blank, which is the same stack with a layer of HfO₂, less this stack's. In trials with P alone, no chain of bonds joined the silica to the hafnia in 3 of 16 cells. The shift of such a cell is that of two separate faces with the oxide between them, and not of a bonded gate stack.", "check_against_measurements": "This method missed its check: for six elements, differences between mean shifts were 0.32 V off, where 0.25 was allowed and predicting no change gives 0.44. That supports a large change's direction, and not its size. The other quantities are unchecked. No measured shift was compared for Mo. No measured shift was compared for P.", "limits": "There is no silicon channel, gate metal or fixed charge, and the layer was put at the interface by hand. The potentials have no explicit long-range electrostatics. PET-MAD's energies favour large dipoles more than r²SCAN's do, so it probably exaggerates differences between layers. The slab's free faces can set its gap. The melt's height is fixed by an assumed volume for each oxide, which the added thickness mostly repeats.", "note": "This is one small glass. Its step scatters from glass to glass by 0.6 to 1.2 V, depending on the layer, so only the mean of many is a prediction. A state's shares are as the DFT code divides it among the atoms, and another division would give other shares.", "zero_of_the_shifts": "The blank only adds HfO₂ to HfO₂, which should shift nothing, yet its vacuum step lies 0.26 ± 0.05 V from that of the stack with no layer, for an unknown cause. So the zero of these shifts is unsure by about that much, and those from the blank were mostly more negative than the measured ones. This layer's mean shift is negative from the blank and positive from the stack with no layer, so the calculation doesn't show which way it moves a threshold.", "r2SCAN": {"vacuum_step_hafnia_less_silica_eV": -0.152, "slab_gap_eV": 2.048, "highest_filled_state_shares": {"O": 0.95, "Si": 0.0, "Hf": 0.05, "P": 0.0, "Mo": 0.0}, "lowest_empty_state_shares": {"O": 0.37, "Si": 0.0, "Hf": 0.04, "P": 0.0, "Mo": 0.59}, "threshold_shift_V": -0.817, "largest_force_left_eV_per_angstrom": 0.113, "dopants": {"Mo": {"effective_coordination_number": 4.08, "oxygen_bond_angstrom": 1.8, "share_of_its_oxygens_on_Si": 0.08, "share_of_its_oxygens_on_Hf": 0.54}, "P": {"effective_coordination_number": 3.93, "oxygen_bond_angstrom": 1.543, "share_of_its_oxygens_on_Si": 0.38, "share_of_its_oxygens_on_Hf": 0.25}}, "Si_O_Si_bridges": 45, "oxygens_on_one_Si": 6, "O_O_bonds": 0}, "structure_from_the_learned_potentials": {"cell_angstrom": [10.5, 10.5, 31.0], "elements": "O O O Si O O Si O O Si Si Si O O Si Si O Si O Si O Si Si Si O O Si O Si O O O Si Si O O Si O O Si O O Si O O O O O O O O O O Si O Si Si O O Si O O O O O O O O Si O O O O Hf Hf O O O O O O O O Hf Hf O O Hf O O O Hf O O O O Hf Hf O O O O Hf O Hf O O O Hf O Hf Hf O O O O O Hf Hf Hf O O O Hf Hf O O Hf O Hf O O O Hf O Hf O O O O Hf O Hf O P Mo O O P O Mo O O O O O Mo O O O Mo O O O O Mo O Mo O O O O O O O", "tags": "0110111100111100010000100000110111010111101111010000110011100111100010102121122122212112121111111122221112222122121112211221221112222211211222111111111111111111111111111111111", "positions_angstrom": [[9.99, 1.163, 5.531], [6.351, 1.222, 10.861], [5.578, 9.32, 13.442], [6.334, 0.602, 7.321], [10.331, 8.292, 9.478], [8.035, 5.301, 12.497], [8.452, 3.907, 11.89], [0.257, 9.367, 11.715], [8.33, 4.993, 8.023], [7.31, 4.896, 9.287], [10.482, 1.569, 9.363], [4.051, 8.859, 9.812], [8.145, 9.858, 11.03], [0.805, 2.501, 10.37], [10.016, 8.405, 7.911], [2.273, 7.023, 7.141], [2.165, 5.665, 6.243], [7.523, 6.634, 11.779], [5.89, 4.426, 8.607], [10.462, 2.546, 6.32], [2.137, 4.033, 8.312], [7.879, 7.685, 6.097], [3.793, 3.653, 11.526], [8.198, 4.75, 6.406], [9.816, 9.944, 7.41], [5.176, 10.099, 6.769], [4.969, 8.501, 6.991], [7.59, 0.715, 6.302], [4.736, 1.025, 10.837], [7.215, 6.271, 10.194], [8.616, 7.689, 7.535], [4.058, 2.439, 10.502], [0.924, 3.723, 11.385], [9.163, 9.238, 12.132], [2.608, 6.528, 8.666], [7.958, 3.826, 10.345], [9.007, 10.452, 6.085], [2.324, 3.555, 12.243], [3.689, 4.93, 10.508], [7.615, 0.534, 10.091], [0.89, 8.868, 18.282], [3.49, 7.952, 6.546], [4.978, 7.98, 12.728], [8.689, 7.699, 12.082], [8.927, 1.438, 9.823], [4.135, 0.614, 12.302], [8.546, 9.016, 5.334], [10.025, 3.72, 12.189], [6.987, 0.029, 8.686], [0.841, 7.789, 7.19], [8.214, 6.169, 5.564], [1.482, 3.083, 5.959], [4.594, 8.277, 11.195], [4.892, 0.256, 13.691], [6.249, 7.796, 6.253], [5.566, 3.624, 7.208], [2.406, 5.152, 9.485], [6.186, 6.943, 12.617], [0.822, 0.2, 9.47], [2.477, 4.132, 6.727], [10.492, 2.224, 7.903], [7.539, 2.846, 12.748], [4.322, 10.459, 9.72], [2.418, 8.756, 9.987], [5.051, 3.599, 12.647], [5.664, 2.043, 7.521], [4.088, 3.887, 6.58], [4.992, 8.235, 8.579], [0.9, 9.278, 10.217], [6.736, 4.058, 6.16], [1.118, 5.086, 10.49], [9.41, 3.754, 5.976], [3.518, 0.39, 23.652], [6.174, 2.255, 19.639], [2.105, 5.646, 24.137], [1.667, 5.063, 15.04], [2.114, 9.316, 22.067], [8.726, 2.148, 25.617], [8.728, 9.144, 25.618], [10.39, 4.14, 20.801], [0.99, 0.397, 23.852], [6.241, 3.898, 23.852], [0.668, 9.148, 25.664], [3.068, 6.531, 15.234], [10.022, 0.396, 25.244], [8.252, 2.116, 19.681], [4.721, 9.394, 21.581], [2.106, 9.146, 24.138], [0.17, 7.1, 20.842], [8.727, 5.648, 25.619], [4.518, 5.311, 15.743], [8.354, 3.827, 21.32], [6.655, 5.788, 17.304], [6.844, 0.004, 19.446], [6.768, 3.07, 17.628], [9.774, 4.162, 16.436], [5.65, 7.763, 21.192], [3.953, 4.168, 21.571], [8.769, 7.391, 23.66], [3.476, 9.144, 25.61], [8.77, 0.392, 23.661], [0.667, 2.148, 25.665], [1.126, 9.065, 20.44], [7.4, 8.937, 21.971], [1.303, 5.473, 20.36], [6.242, 0.399, 23.852], [3.516, 3.894, 23.654], [0.988, 3.896, 23.849], [4.769, 7.396, 25.239], [3.492, 7.625, 16.981], [7.358, 9.148, 24.145], [2.104, 2.148, 24.137], [9.698, 9.391, 20.887], [5.915, 2.147, 25.666], [4.853, 5.953, 21.373], [7.947, 5.684, 22.041], [4.09, 0.208, 15.068], [4.769, 0.396, 25.238], [10.022, 3.896, 25.243], [9.029, 2.772, 17.779], [2.324, 2.154, 22.076], [0.991, 7.396, 23.851], [6.243, 7.398, 23.854], [1.099, 2.289, 20.356], [4.769, 3.896, 25.238], [5.916, 5.646, 25.666], [5.453, 8.373, 19.262], [8.511, 0.502, 21.314], [5.542, 9.929, 17.306], [7.356, 2.148, 24.144], [3.474, 2.145, 25.608], [3.476, 5.648, 25.609], [0.669, 5.646, 25.664], [10.022, 7.396, 25.243], [10.109, 1.538, 21.437], [8.861, 7.486, 21.573], [3.518, 7.392, 23.653], [2.036, 0.42, 20.085], [7.448, 2.095, 22.046], [8.767, 3.895, 23.661], [7.357, 5.647, 24.146], [5.916, 9.149, 25.665], [3.516, 0.461, 21.585], [2.491, 7.502, 19.717], [6.388, 9.331, 18.5], [9.807, 0.458, 14.998], [4.532, 4.34, 18.281], [6.413, 3.775, 14.811], [6.218, 2.997, 13.568], [9.367, 6.718, 17.147], [5.313, 4.039, 16.82], [6.499, 3.984, 20.474], [2.326, 5.448, 22.029], [0.252, 1.648, 14.258], [1.28, 5.843, 18.219], [0.368, 9.86, 15.701], [0.062, 5.637, 15.769], [4.601, 1.487, 18.526], [8.603, 4.836, 18.868], [3.75, 7.388, 13.607], [7.993, 6.406, 18.228], [9.689, 6.089, 14.43], [5.945, 1.506, 13.88], [8.961, 9.978, 13.565], [7.526, 8.55, 17.868], [4.165, 0.749, 16.945], [7.647, 7.111, 19.975], [1.966, 7.517, 17.944], [4.728, 2.107, 21.12], [0.245, 2.36, 18.555], [1.247, 7.228, 16.08], [4.348, 2.568, 16.248], [2.625, 0.244, 17.303], [8.881, 1.326, 16.379], [2.56, 3.85, 20.079]]}, "structure_after_r2SCAN": {"cell_angstrom": [10.5, 10.5, 31.0], "elements": "O O O Si O O Si O O Si Si Si O O Si Si O Si O Si O Si Si Si O O Si O Si O O O Si Si O O Si O O Si O O Si O O O O O O O O O O Si O Si Si O O Si O O O O O O O O Si O O O O Hf Hf O O O O O O O O Hf Hf O O Hf O O O Hf O O O O Hf Hf O O O O Hf O Hf O O O Hf O Hf Hf O O O O O Hf Hf Hf O O O Hf Hf O O Hf O Hf O O O Hf O Hf O O O O Hf O Hf O P Mo O O P O Mo O O O O O Mo O O O Mo O O O O Mo O Mo O O O O O O O", "tags": "0110111100111100010000100000110111010111101111010000110011100111100010102121122122212112121111111122221112222122121112211221221112222211211222111111111111111111111111111111111", "positions_angstrom": [[9.99, 1.163, 5.531], [6.343, 1.202, 10.84], [5.553, 9.371, 13.41], [6.334, 0.602, 7.321], [10.34, 8.292, 9.471], [7.931, 5.255, 12.472], [8.437, 3.888, 11.873], [0.255, 9.367, 11.697], [8.33, 4.993, 8.023], [7.31, 4.896, 9.287], [10.485, 1.562, 9.362], [4.055, 8.886, 9.789], [8.131, 9.799, 10.982], [0.793, 2.494, 10.376], [10.016, 8.405, 7.911], [2.273, 7.023, 7.141], [2.165, 5.665, 6.243], [7.516, 6.62, 11.758], [5.89, 4.426, 8.607], [10.462, 2.546, 6.32], [2.137, 4.033, 8.312], [7.879, 7.685, 6.097], [3.802, 3.649, 11.471], [8.198, 4.75, 6.406], [9.816, 9.944, 7.41], [5.176, 10.099, 6.769], [4.969, 8.501, 6.991], [7.59, 0.715, 6.302], [4.725, 1.045, 10.757], [7.193, 6.265, 10.177], [8.616, 7.689, 7.535], [4.074, 2.468, 10.41], [0.923, 3.722, 11.382], [9.159, 9.182, 12.077], [2.608, 6.528, 8.666], [7.96, 3.81, 10.32], [9.007, 10.452, 6.085], [2.343, 3.531, 12.199], [3.692, 4.951, 10.491], [7.617, 0.514, 10.09], [0.787, 8.829, 18.05], [3.49, 7.952, 6.546], [4.992, 8.024, 12.69], [8.745, 7.628, 11.994], [8.936, 1.414, 9.836], [4.091, 0.64, 12.204], [8.546, 9.016, 5.334], [10.015, 3.766, 12.166], [6.987, 0.029, 8.686], [0.841, 7.789, 7.19], [8.214, 6.169, 5.564], [1.482, 3.083, 5.959], [4.654, 8.344, 11.154], [4.815, 0.286, 13.609], [6.249, 7.796, 6.253], [5.566, 3.624, 7.208], [2.403, 5.155, 9.481], [6.215, 7.008, 12.606], [0.833, 0.196, 9.454], [2.477, 4.132, 6.727], [10.492, 2.224, 7.903], [7.546, 2.795, 12.718], [4.296, 10.487, 9.636], [2.428, 8.756, 9.99], [5.077, 3.587, 12.554], [5.664, 2.043, 7.521], [4.088, 3.887, 6.58], [4.992, 8.235, 8.579], [0.91, 9.278, 10.209], [6.736, 4.058, 6.16], [1.117, 5.082, 10.481], [9.41, 3.754, 5.976], [3.354, 0.343, 23.388], [6.079, 2.202, 19.456], [1.941, 5.6, 23.872], [1.554, 5.076, 14.77], [1.953, 9.279, 21.805], [8.562, 2.101, 25.352], [8.564, 9.097, 25.353], [10.248, 4.107, 20.526], [0.826, 0.35, 23.587], [6.077, 3.852, 23.588], [0.504, 9.101, 25.399], [2.961, 6.519, 15.051], [9.858, 0.35, 24.979], [8.159, 2.054, 19.44], [4.547, 9.34, 21.324], [1.942, 9.1, 23.873], [0.012, 7.059, 20.557], [8.563, 5.602, 25.354], [4.339, 5.247, 15.601], [8.248, 3.778, 21.094], [6.541, 5.729, 17.032], [6.694, -0.065, 19.202], [6.66, 3.014, 17.436], [9.712, 4.171, 16.23], [5.477, 7.702, 20.986], [3.77, 4.101, 21.319], [8.605, 7.344, 23.395], [3.312, 9.098, 25.346], [8.606, 0.346, 23.396], [0.503, 2.101, 25.4], [0.975, 9.024, 20.183], [7.238, 8.871, 21.71], [1.154, 5.434, 20.087], [6.078, 0.352, 23.587], [3.352, 3.847, 23.389], [0.824, 3.85, 23.584], [4.605, 7.35, 24.974], [3.4, 7.602, 16.776], [7.194, 9.101, 23.88], [1.94, 2.101, 23.872], [9.563, 9.351, 20.671], [5.751, 2.1, 25.401], [4.703, 5.873, 21.134], [7.821, 5.641, 21.781], [3.904, 0.233, 14.907], [4.605, 0.349, 24.973], [9.858, 3.85, 24.978], [8.921, 2.781, 17.574], [2.184, 2.136, 21.808], [0.827, 7.349, 23.586], [6.078, 7.352, 23.589], [0.96, 2.253, 20.101], [4.605, 3.85, 24.973], [5.752, 5.6, 25.401], [5.321, 8.295, 19.039], [8.398, 0.463, 21.098], [5.37, 9.876, 17.093], [7.192, 2.101, 23.879], [3.31, 2.098, 25.343], [3.312, 5.601, 25.344], [0.505, 5.599, 25.399], [9.857, 7.349, 24.978], [9.964, 1.54, 21.212], [8.717, 7.443, 21.32], [3.354, 7.346, 23.388], [1.892, 0.385, 19.84], [7.274, 2.036, 21.769], [8.602, 3.848, 23.396], [7.193, 5.601, 23.881], [5.752, 9.102, 25.4], [3.368, 0.428, 21.329], [2.381, 7.454, 19.514], [6.233, 9.266, 18.265], [9.795, 0.49, 14.812], [4.469, 4.293, 18.172], [6.383, 3.798, 14.728], [6.209, 2.986, 13.509], [9.266, 6.717, 16.946], [5.215, 4.022, 16.685], [6.43, 3.942, 20.216], [2.151, 5.392, 21.764], [0.177, 1.664, 13.97], [1.183, 5.8, 17.953], [0.435, 9.983, 15.527], [-0.022, 5.652, 15.561], [4.474, 1.437, 18.37], [8.49, 4.784, 18.583], [3.731, 7.409, 13.482], [7.866, 6.367, 17.978], [9.55, 6.116, 14.264], [5.886, 1.511, 13.834], [8.905, 9.901, 13.502], [7.361, 8.491, 17.61], [4.019, 0.732, 16.787], [7.529, 7.04, 19.709], [1.879, 7.481, 17.746], [4.59, 2.084, 20.909], [0.135, 2.312, 18.291], [1.142, 7.238, 15.854], [4.262, 2.551, 16.102], [2.472, 0.255, 17.148], [8.807, 1.35, 16.13], [2.398, 3.811, 19.794]]}, "run_times": ["melt and quench of 2 cells with the learned potential PET-MAD, 64 runs (175 atoms): 2,249 to 5,786 s each on 4 vCPUs (AMD EPYC, Intel Xeon).", "r²SCAN relaxation, 127 runs (175 atoms): 171 to 1,363 s each on 16 vCPUs (AMD EPYC, Intel Xeon).", "HSE06 single point, 3 runs (175 atoms): 626 to 751 s each on 16 vCPUs (AMD EPYC).", "r²SCAN relaxation (175 atoms): 1,046 s on 16 vCPUs (Intel Xeon)."]}